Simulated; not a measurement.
{"formula": "La3AgZn3", "space_group": "Imm2", "property": "Bader charges", "method": {"name": "r²SCAN, with Bader's analysis of the density", "program": "our DFT code", "known_error": "In our tests on over 100 crystals, our DFT code's and VASP's mean charges of an element differed by 0.01 e in the median, and by about 0.3 e at most, in perchlorates, where our DFT code's match a calculation with all the electrons."}, "notes": ["Sites are numbered by element in the order of the structure's list, and are given only where an element's atoms differ by 0.05 e or more.", "A Bader charge is not an oxidation state: in a salt it's usually smaller, and in an alloy it also counts how the atoms share the space.", "Our own script averages the atoms' charges, and gives any maximum of the density on a bond between two like atoms of a non-metal or metalloid to those atoms.", "Electrons between the atoms, as in an electride, count as an atom's unless the density has a maximum there."], "structure": {"cell": {"a": 3.767, "b": 4.611, "c": 20.488}, "sites": [["La", "2a", 0, 0, 0], ["La", "2a", 0, 0, 0.3828], ["La", "2b", 0, 0.5, 0.1891], ["Ag", "2b", 0, 0.5, 0.7554], ["Zn", "2a", 0, 0, 0.556], ["Zn", "2a", 0, 0, 0.8285], ["Zn", "2b", 0, 0.5, 0.6233]], "relaxed_in": "r²SCAN", "starting_structure": "a calculated one from the Alexandria database"}, "values": {"mean_charges_e": {"La": 1.13, "Ag": -0.92, "Zn": -0.83}, "charges_of_unlike_sites_e": {"La1": 0.99, "La2": 1.01, "La3": 1.39, "Zn1": -0.97, "Zn2": -0.86, "Zn3": -0.65}, "mean_basin_volumes_Å3": {"La": 26.5, "Ag": 25.6, "Zn": 24.3}}, "ground_state": {"method": "r²SCAN", "program": "our DFT code", "energy_above_hull_meV_per_atom": 34, "magnetic_order": "none"}, "run_times": {"this_property": ["Our DFT code, r²SCAN single point with Bader charges (7 atoms, 560 k-points): 1.7 min on 4 vCPUs (Intel Xeon)."]}}